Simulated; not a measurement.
{"material": "amorphous Zr₀.₆Ge₀.₄O₂ on Si", "family": "amorphous insulators on silicon, germanium and other cubic channels", "design": {"channel": "Si", "host": "Zr", "guest": "Ge", "share": 0.4, "nitrogen": 0}, "what": "one periodic stack of amorphous Zr₀.₆Ge₀.₄O₂ and Si(001), with two interfaces", "formula": "Zr24Ge16O96Si88", "method": "A stack is periodic, with two abrupt interfaces on Si(001), and has no native oxide, interlayer, hydrogen or fixed charge. The insulator has just enough extra anions to take the electrons of the faces' cut bonds. The insulator was melted and quenched between the faces by the learned potential PET-MAD, with every mass set to 25 u, under restraints that keep the channel whole, its back bonds free of anions, the anions apart and the film unpolarised. Then r²SCAN relaxed it for up to about eight steps at one k-point, with the channel's inner planes held, and lined up the two sides by the potentials at their atoms. The insulator's edges are medians over 6 cells of the glass alone, which PET-MAD quenched and r²SCAN relaxed. They are from PBE0 with 1/ε∞ of exact exchange, in one snapshot of PET-MAD's zero-point and 300 K vibrations. The channel's edges are HSE06's at r²SCAN's lattice, with the valence edge raised as spin–orbit coupling raises r²SCAN's. The code is our DFT code, but for the channel's lattice and spin–orbit shift and the glass's ε∞, which are VASP's.", "check_against_measurements": {"summary": "This method failed its check, against internal photoemission from one group on 12 channels and photoemission from seven groups on silicon. Between channels, a change in the insulator's conduction edge over the channel's valence edge was 0.68 eV off (root mean square), where 0.5 was allowed and predicting no change gives 0.70. A change of insulator was 0.69 eV off for electrons, against 0.64, and 0.87 for holes, against 0.92. Without silica, both were about twice as far off as predicting no change. Against internal photoemission, the conduction edges of insulators other than silica lay 0.5 eV too low on silicon, on average, and 0.5 eV too high on germanium. Barriers for holes were 0.7 eV too high on average, and Al₂O₃'s and HfO₂'s on silicon 0.9 to 2.3 eV too high. Nine of the alloy channels weren't compared, SiGe among them. The channel's gap, which the barrier for electrons subtracts, is unchecked, as are the density, the permittivity and the bonds.", "properties": {}}, "caveats": ["The potential feels no long-range field, and it sets where the ions near the interface end up, and so the interface's dipole. Melting eight pairs again in r²SCAN moved their mean barriers by up to 0.7 eV, and the standard errors leave that out.", "A stack has a gap if r²SCAN gives it over 0.3 eV at its one k-point. The others are averaged in, and the mean is unsound if they are the majority.", "By our own rule, a cell is partly crystallised if its cations' strongest Bragg peak is over half a perfect crystal's. Glassy ones have 0.15 to 0.4 of it, and some lie between.", "The hybrid's gaps of these glasses can miss those of real films by about 2 eV either way. Silica's is 9.9 eV against a measured 8.9 (Afanas'ev and Stesmans, 2000)."], "why_null": "On silicon, melts by this potential put the conduction edges of Al₂O₃, AlN and ZrO₂ 0.9 to 1.7 eV below those from internal photoemission, so such melts' barriers are left null where the cations are mostly Al or mostly Zr.", "against_photoemission": "This very pair wasn't compared. In the check's ZrO₂ on Si, the insulator's conduction edge over the channel's valence edge is 0.57 eV below the median of 3 series of measurements (whose values span 1.0 eV), and the barrier for holes is 0.30 eV above the median of 3 series of measurements (whose values span 0.6 eV). This design may miss by another amount.", "this_stack": {"electron_barrier_ev": null, "hole_barrier_ev": null, "r2scan_gap_at_one_k_point_ev": 1.198}, "mean_of_all_stacks": {"electron_barrier_ev": null, "hole_barrier_ev": null, "percent_with_a_gap": 60.0}, "partly_crystallised": false, "strongest_bragg_peak_of_the_cations": 0.214, "mean_atom_of_the_channel_faces": {"bonds_to_insulator_anions": 2.125, "bonds_to_insulator_cations": 0.0, "bonds_along_the_face": 0.0, "share_with_under_four_bonds": 0.0}, "largest_force_left_ev_angstrom": 0.133, "quench_ps": 13.8, "structure_from_learned_potential": {"lattice_angstrom": [[10.88, 0.0, 0.0], [0.0, 10.88, 0.0], [0.0, 0.0, 33.297]], "sites_fractional": [["Si", 0.0077, 0.0245, 0.4058], ["Si", 0.2181, 0.2322, 0.4105], ["Si", 0.9644, 0.4706, 0.4098], ["Si", 0.2749, 0.7651, 0.4091], ["Si", 0.4398, 0.0075, 0.419], ["Si", 0.7616, 0.2661, 0.4005], ["Si", 0.5274, 0.5083, 0.4072], ["Si", 0.7209, 0.7265, 0.4123], ["Si", 0.1189, 0.379, 0.3699], ["Si", 0.3632, 0.1321, 0.3683], ["Si", 0.1203, 0.8693, 0.3707], ["Si", 0.3813, 0.6234, 0.3687], ["Si", 0.6282, 0.3808, 0.3615], ["Si", 0.8737, 0.1257, 0.3631], ["Si", 0.6309, 0.8712, 0.3698], ["Si", 0.8696, 0.6246, 0.371], ["Si", 0.0033, 0.2529, 0.3258], ["Si", 0.245, 0.9974, 0.3278], ["Si", 0.9969, 0.7471, 0.3289], ["Si", 0.2496, 0.5005, 0.3287], ["Si", 0.4973, 0.2483, 0.3269], ["Si", 0.7482, 0.9965, 0.3261], ["Si", 0.4994, 0.7516, 0.3272], ["Si", 0.7548, 0.5065, 0.3249], ["Si", 0.125, 0.125, 0.2859], ["Si", 0.375, 0.375, 0.2859], ["Si", 0.125, 0.625, 0.2859], ["Si", 0.375, 0.875, 0.2859], ["Si", 0.625, 0.125, 0.2859], ["Si", 0.875, 0.375, 0.2859], ["Si", 0.625, 0.625, 0.2859], ["Si", 0.875, 0.875, 0.2859], ["Si", 0.0, 0.0, 0.2451], ["Si", 0.25, 0.25, 0.2451], ["Si", 0.0, 0.5, 0.2451], ["Si", 0.25, 0.75, 0.2451], ["Si", 0.5, 0.0, 0.2451], ["Si", 0.75, 0.25, 0.2451], ["Si", 0.5, 0.5, 0.2451], ["Si", 0.75, 0.75, 0.2451], ["Si", 0.125, 0.375, 0.2042], ["Si", 0.375, 0.125, 0.2042], ["Si", 0.125, 0.875, 0.2042], ["Si", 0.375, 0.625, 0.2042], ["Si", 0.625, 0.375, 0.2042], ["Si", 0.875, 0.125, 0.2042], ["Si", 0.625, 0.875, 0.2042], ["Si", 0.875, 0.625, 0.2042], ["Si", 0.0, 0.25, 0.1634], ["Si", 0.25, 0.0, 0.1634], ["Si", 0.0, 0.75, 0.1634], ["Si", 0.25, 0.5, 0.1634], ["Si", 0.5, 0.25, 0.1634], ["Si", 0.75, 0.0, 0.1634], ["Si", 0.5, 0.75, 0.1634], ["Si", 0.75, 0.5, 0.1634], ["Si", 0.125, 0.125, 0.1225], ["Si", 0.375, 0.375, 0.1225], ["Si", 0.125, 0.625, 0.1225], ["Si", 0.375, 0.875, 0.1225], ["Si", 0.625, 0.125, 0.1225], ["Si", 0.875, 0.375, 0.1225], ["Si", 0.625, 0.625, 0.1225], ["Si", 0.875, 0.875, 0.1225], ["Si", 0.0028, 0.9973, 0.0853], ["Si", 0.2531, 0.2526, 0.08], ["Si", 0.0029, 0.4929, 0.0801], ["Si", 0.2555, 0.7411, 0.082], ["Si", 0.5034, 0.0039, 0.081], ["Si", 0.7561, 0.2447, 0.0809], ["Si", 0.5045, 0.5032, 0.08], ["Si", 0.7461, 0.7502, 0.0809], ["Si", 0.1146, 0.3552, 0.0349], ["Si", 0.3902, 0.1388, 0.0394], ["Si", 0.1291, 0.8746, 0.0474], ["Si", 0.3834, 0.6316, 0.0364], ["Si", 0.6402, 0.3797, 0.0414], ["Si", 0.8837, 0.1102, 0.0419], ["Si", 0.6219, 0.8778, 0.0385], ["Si", 0.8796, 0.6261, 0.0426], ["Si", 0.033, 0.1841, 0.997], ["Si", 0.2537, 0.0026, 0.0098], ["Si", 0.9931, 0.7689, 0.0057], ["Si", 0.3076, 0.4964, 0.9868], ["Si", 0.506, 0.2835, 0.9967], ["Si", 0.7842, 0.9656, 0.0019], ["Si", 0.4623, 0.8025, 0.9959], ["Si", 0.7641, 0.5044, 0.9992], ["O", 0.3481, 0.902, 0.9883], ["O", 0.2926, 0.5702, 0.9448], ["O", 0.1593, 0.7376, 0.5384], ["O", 0.8852, 0.8609, 0.9888], ["O", 0.0099, 0.7863, 0.4758], ["O", 0.5844, 0.2472, 0.8149], ["O", 0.3267, 0.7374, 0.5901], ["Ge", 0.7466, 0.4509, 0.6338], ["O", 0.7941, 0.3647, 0.8052], ["O", 0.4801, 0.1974, 0.6894], ["O", 0.663, 0.5752, 0.9727], ["Zr", 0.4695, 0.387, 0.7064], ["Ge", 0.0896, 0.3534, 0.5516], ["O", 0.8784, 0.9513, 0.5238], ["O", 0.6597, 0.3353, 0.6571], ["O", 0.3639, 0.0065, 0.5454], ["Ge", 0.2608, 0.3282, 0.7902], ["O", 0.0146, 0.5247, 0.4514], ["O", 0.7523, 0.0336, 0.9601], ["Zr", 0.9736, 0.391, 0.9234], ["O", 0.9411, 0.0082, 0.45], ["Zr", 0.8079, 0.2109, 0.8372], ["Zr", 0.5635, 0.2757, 0.4758], ["O", 0.9641, 0.2367, 0.7075], ["O", 0.5901, 0.2435, 0.9581], ["O", 0.8428, 0.3202, 0.8907], ["Zr", 0.7781, 0.2858, 0.5445], ["O", 0.5738, 0.9861, 0.6126], ["Ge", 0.41, 0.0724, 0.714], ["Zr", 0.4185, 0.5942, 0.6353], ["O", 0.0992, 0.9229, 0.6094], ["O", 0.4933, 0.9516, 0.6923], ["O", 0.9806, 0.6091, 0.8233], ["O", 0.488, 0.4135, 0.4424], ["O", 0.4503, 0.0751, 0.7645], ["O", 0.0096, 0.9783, 0.6849], ["Zr", 0.6135, 0.6506, 0.9207], ["Zr", 0.7461, 0.1913, 0.9327], ["Ge", 0.0405, 0.8833, 0.7369], ["Zr", 0.5478, 0.0765, 0.5551], ["Ge", 0.0083, 0.9359, 0.4936], ["O", 0.5173, 0.7578, 0.6416], ["O", 0.8909, 0.4532, 0.6564], ["O", 0.5534, 0.7317, 0.8626], ["O", 0.6228, 0.6157, 0.4232], ["Ge", 0.6869, 0.7323, 0.6076], ["O", 0.9988, 0.1625, 0.6358], ["Zr", 0.1163, 0.4989, 0.8381], ["Zr", 0.1814, 0.6033, 0.5838], ["O", 0.7123, 0.1262, 0.8806], ["Ge", 0.1737, 0.9187, 0.8755], ["O", 0.0465, 0.8203, 0.8876], ["O", 0.7792, 0.4189, 0.5838], ["O", 0.2213, 0.2337, 0.6447], ["O", 0.4627, 0.1934, 0.6025], ["O", 0.1251, 0.4988, 0.5301], ["Zr", 0.0374, 0.3479, 0.6625], ["Zr", 0.2414, 0.8833, 0.5692], ["Ge", 0.6451, 0.3847, 0.7886], ["O", 0.0247, 0.6663, 0.6067], ["O", 0.5132, 0.5176, 0.8955], ["O", 0.1974, 0.6648, 0.7681], ["O", 0.2412, 0.6853, 0.4487], ["O", 0.2736, 0.8406, 0.9066], ["O", 0.5778, 0.9627, 0.4065], ["Zr", 0.2935, 0.1364, 0.5038], ["O", 0.9682, 0.2217, 0.9535], ["Zr", 0.9079, 0.7245, 0.862], ["O", 0.4503, 0.2225, 0.5227], ["O", 0.0738, 0.7167, 0.9686], ["O", 0.7836, 0.6669, 0.899], ["Zr", 0.3314, 0.315, 0.6035], ["O", 0.067, 0.7475, 0.6972], ["Ge", 0.5619, 0.0935, 0.8005], ["O", 0.7261, 0.0667, 0.7925], ["O", 0.6348, 0.8325, 0.7814], ["Zr", 0.9853, 0.7974, 0.6429], ["Zr", 0.1681, 0.0586, 0.6516], ["Ge", 0.4669, 0.9084, 0.6423], ["O", 0.3155, 0.436, 0.8269], ["O", 0.7585, 0.0828, 0.6736], ["O", 0.1118, 0.3884, 0.7901], ["O", 0.5694, 0.5108, 0.8077], ["O", 0.677, 0.2, 0.4339], ["O", 0.2427, 0.1862, 0.8152], ["Zr", 0.1096, 0.6412, 0.486], ["Zr", 0.1745, 0.6885, 0.9213], ["O", 0.8405, 0.8594, 0.8295], ["O", 0.6781, 0.3769, 0.5052], ["O", 0.5142, 0.7708, 0.9519], ["O", 0.808, 0.7884, 0.6411], ["O", 0.3496, 0.3281, 0.7478], ["O", 0.1481, 0.996, 0.5114], ["Ge", 0.1196, 0.1869, 0.8496], ["O", 0.643, 0.5753, 0.6345], ["O", 0.3958, 0.566, 0.7021], ["O", 0.8668, 0.8887, 0.7423], ["O", 0.6955, 0.175, 0.5863], ["O", 0.6778, 0.136, 0.5099], ["O", 0.2548, 0.0503, 0.7057], ["O", 0.1198, 0.1191, 0.4148], ["O", 0.8646, 0.3612, 0.4198], ["O", 0.1568, 0.0739, 0.8852], ["O", 0.1708, 0.4381, 0.9963], ["Ge", 0.7783, 0.9071, 0.7843], ["O", 0.2418, 0.6473, 0.852], ["O", 0.8613, 0.4389, 0.9677], ["O", 0.6063, 0.9179, 0.5277], ["O", 0.4395, 0.0815, 0.4612], ["O", 0.6244, 0.3848, 0.7378], ["O", 0.7446, 0.8106, 0.4515], ["O", 0.5129, 0.986, 0.8368], ["O", 0.4266, 0.4067, 0.6474], ["Ge", 0.2495, 0.7491, 0.808], ["O", 0.1987, 0.8941, 0.823], ["Zr", 0.6199, 0.1629, 0.643], ["Zr", 0.4449, 0.5659, 0.845], ["Ge", 0.9111, 0.1143, 0.679], ["O", 0.2187, 0.2532, 0.5491], ["O", 0.4027, 0.3825, 0.9811], ["O", 0.2546, 0.2532, 0.4573], ["Ge", 0.5351, 0.8318, 0.8227], ["O", 0.3474, 0.4972, 0.5848], ["O", 0.2372, 0.6201, 0.6472], ["O", 0.9613, 0.2821, 0.5335], ["O", 0.3577, 0.8828, 0.424], ["O", 0.1104, 0.4071, 0.6019], ["O", 0.4109, 0.7439, 0.8023], ["O", 0.101, 0.3312, 0.8746], ["O", 0.049, 0.5525, 0.8993], ["Zr", 0.206, 0.607, 0.7074], ["O", 0.32, 0.9606, 0.6277], ["Zr", 0.7285, 0.9576, 0.4894], ["O", 0.1483, 0.0887, 0.9856], ["O", 0.1334, 0.4494, 0.701], ["O", 0.9755, 0.149, 0.8309]]}, "structure_after_r2scan": {"lattice_angstrom": [[10.88, 0.0, 0.0], [0.0, 10.88, 0.0], [0.0, 0.0, 33.297]], "sites_fractional": [["Si", 0.009, 0.0261, 0.4042], ["Si", 0.2199, 0.2288, 0.4092], ["Si", 0.9625, 0.4666, 0.4082], ["Si", 0.2737, 0.7648, 0.4086], ["Si", 0.4396, 0.0046, 0.4183], ["Si", 0.7598, 0.2654, 0.4007], ["Si", 0.5256, 0.509, 0.4062], ["Si", 0.7207, 0.7224, 0.4113], ["Si", 0.1198, 0.3767, 0.3698], ["Si", 0.3649, 0.1293, 0.3674], ["Si", 0.1187, 0.8682, 0.3708], ["Si", 0.38, 0.6241, 0.3685], ["Si", 0.6268, 0.3799, 0.3618], ["Si", 0.8728, 0.1269, 0.3628], ["Si", 0.6322, 0.8704, 0.3701], ["Si", 0.8692, 0.6223, 0.3706], ["Si", 0.0031, 0.2527, 0.3254], ["Si", 0.244, 0.9957, 0.3275], ["Si", 0.9964, 0.7461, 0.3284], ["Si", 0.2495, 0.5003, 0.3283], ["Si", 0.4975, 0.248, 0.3265], ["Si", 0.7474, 0.9961, 0.3261], ["Si", 0.5003, 0.7528, 0.3274], ["Si", 0.7532, 0.5049, 0.3247], ["Si", 0.125, 0.125, 0.2859], ["Si", 0.375, 0.375, 0.2859], ["Si", 0.125, 0.625, 0.2859], ["Si", 0.375, 0.875, 0.2859], ["Si", 0.625, 0.125, 0.2859], ["Si", 0.875, 0.375, 0.2859], ["Si", 0.625, 0.625, 0.2859], ["Si", 0.875, 0.875, 0.2859], ["Si", 0.0, 0.0, 0.2451], ["Si", 0.25, 0.25, 0.2451], ["Si", 0.0, 0.5, 0.2451], ["Si", 0.25, 0.75, 0.2451], ["Si", 0.5, 0.0, 0.2451], ["Si", 0.75, 0.25, 0.2451], ["Si", 0.5, 0.5, 0.2451], ["Si", 0.75, 0.75, 0.2451], ["Si", 0.125, 0.375, 0.2042], ["Si", 0.375, 0.125, 0.2042], ["Si", 0.125, 0.875, 0.2042], ["Si", 0.375, 0.625, 0.2042], ["Si", 0.625, 0.375, 0.2042], ["Si", 0.875, 0.125, 0.2042], ["Si", 0.625, 0.875, 0.2042], ["Si", 0.875, 0.625, 0.2042], ["Si", 0.0, 0.25, 0.1634], ["Si", 0.25, 0.0, 0.1634], ["Si", 0.0, 0.75, 0.1634], ["Si", 0.25, 0.5, 0.1634], ["Si", 0.5, 0.25, 0.1634], ["Si", 0.75, 0.0, 0.1634], ["Si", 0.5, 0.75, 0.1634], ["Si", 0.75, 0.5, 0.1634], ["Si", 0.125, 0.125, 0.1225], ["Si", 0.375, 0.375, 0.1225], ["Si", 0.125, 0.625, 0.1225], ["Si", 0.375, 0.875, 0.1225], ["Si", 0.625, 0.125, 0.1225], ["Si", 0.875, 0.375, 0.1225], ["Si", 0.625, 0.625, 0.1225], ["Si", 0.875, 0.875, 0.1225], ["Si", 0.0012, 0.9988, 0.0845], ["Si", 0.2522, 0.2541, 0.082], ["Si", 0.9989, 0.495, 0.0808], ["Si", 0.2545, 0.7419, 0.0823], ["Si", 0.505, 0.0024, 0.0817], ["Si", 0.756, 0.2448, 0.0805], ["Si", 0.5041, 0.5028, 0.0802], ["Si", 0.746, 0.7492, 0.0801], ["Si", 0.1171, 0.362, 0.0389], ["Si", 0.3833, 0.1338, 0.0429], ["Si", 0.124, 0.8695, 0.0471], ["Si", 0.3864, 0.636, 0.0374], ["Si", 0.6313, 0.3718, 0.0409], ["Si", 0.8871, 0.1174, 0.0399], ["Si", 0.6235, 0.881, 0.0376], ["Si", 0.8728, 0.6198, 0.0401], ["Si", 0.0506, 0.1934, 0.9992], ["Si", 0.2529, 0.9974, 0.0117], ["Si", 0.9853, 0.7678, 0.0053], ["Si", 0.3017, 0.5032, 0.9901], ["Si", 0.4841, 0.2762, 0.9998], ["Si", 0.7852, 0.9728, 0.0015], ["Si", 0.463, 0.8042, 0.9965], ["Si", 0.7493, 0.495, 0.9981], ["O", 0.3485, 0.9024, 0.9885], ["O", 0.2862, 0.5724, 0.9469], ["O", 0.139, 0.7342, 0.5378], ["O", 0.8819, 0.8645, 0.9879], ["O", 0.0103, 0.7876, 0.4711], ["O", 0.5526, 0.2312, 0.8119], ["O", 0.3087, 0.7316, 0.5881], ["Ge", 0.7285, 0.4418, 0.6333], ["O", 0.7682, 0.3424, 0.8071], ["O", 0.4623, 0.1891, 0.6888], ["O", 0.6473, 0.5698, 0.9725], ["Zr", 0.4531, 0.3787, 0.7047], ["Ge", 0.0766, 0.3505, 0.5488], ["O", 0.8648, 0.949, 0.5198], ["O", 0.6399, 0.328, 0.657], ["O", 0.3532, 0.9986, 0.543], ["Ge", 0.2395, 0.3194, 0.7879], ["O", 0.0127, 0.5212, 0.4501], ["O", 0.7525, 0.042, 0.9589], ["Zr", 0.9515, 0.3764, 0.9215], ["O", 0.9348, 0.0104, 0.4475], ["Zr", 0.7827, 0.1859, 0.8369], ["Zr", 0.551, 0.2733, 0.4736], ["O", 0.9535, 0.2258, 0.7047], ["O", 0.545, 0.2235, 0.9582], ["O", 0.8186, 0.2768, 0.8925], ["Zr", 0.7634, 0.2805, 0.5426], ["O", 0.5591, 0.9782, 0.6097], ["Ge", 0.3907, 0.0619, 0.7111], ["Zr", 0.3996, 0.5871, 0.6339], ["O", 0.0825, 0.9136, 0.6074], ["O", 0.4745, 0.9431, 0.6885], ["O", 0.957, 0.5988, 0.8239], ["O", 0.4828, 0.4145, 0.4414], ["O", 0.427, 0.0525, 0.7618], ["O", 0.99, 0.9689, 0.6825], ["Zr", 0.5945, 0.6425, 0.921], ["Zr", 0.6905, 0.1759, 0.9274], ["Ge", 0.018, 0.8718, 0.734], ["Zr", 0.5365, 0.0684, 0.552], ["Ge", 0.997, 0.9342, 0.4907], ["O", 0.5004, 0.7502, 0.6383], ["O", 0.8725, 0.4428, 0.6564], ["O", 0.5296, 0.7173, 0.8622], ["O", 0.6218, 0.6136, 0.4234], ["Ge", 0.6689, 0.7193, 0.6053], ["O", 0.9793, 0.1533, 0.6328], ["Zr", 0.0932, 0.4869, 0.836], ["Zr", 0.1639, 0.6002, 0.5821], ["O", 0.6655, 0.1048, 0.875], ["Ge", 0.1541, 0.9073, 0.8744], ["O", 0.0271, 0.8088, 0.8862], ["O", 0.7632, 0.4103, 0.5837], ["O", 0.2037, 0.2238, 0.6415], ["O", 0.446, 0.1855, 0.6017], ["O", 0.1144, 0.4966, 0.5289], ["Zr", 0.0211, 0.3396, 0.6595], ["Zr", 0.2254, 0.8797, 0.5658], ["Ge", 0.6217, 0.368, 0.7885], ["O", 0.0053, 0.6548, 0.6065], ["O", 0.4926, 0.5063, 0.8964], ["O", 0.1748, 0.6548, 0.7668], ["O", 0.2414, 0.6835, 0.4484], ["O", 0.2557, 0.83, 0.905], ["O", 0.5802, 0.9579, 0.4089], ["Zr", 0.2846, 0.1325, 0.5013], ["O", 0.0189, 0.2481, 0.9545], ["Zr", 0.8858, 0.7182, 0.8611], ["O", 0.4385, 0.2176, 0.5222], ["O", 0.0617, 0.7137, 0.9671], ["O", 0.7639, 0.6556, 0.898], ["Zr", 0.3155, 0.3069, 0.6009], ["O", 0.0451, 0.7382, 0.6953], ["Ge", 0.5357, 0.0771, 0.7984], ["O", 0.6991, 0.0499, 0.7898], ["O", 0.6162, 0.81, 0.7809], ["Zr", 0.9654, 0.7895, 0.6404], ["Zr", 0.1492, 0.05, 0.6488], ["Ge", 0.4499, 0.9009, 0.6383], ["O", 0.2933, 0.4204, 0.8269], ["O", 0.7406, 0.0769, 0.6722], ["O", 0.094, 0.3874, 0.7857], ["O", 0.5501, 0.4928, 0.8099], ["O", 0.6761, 0.1987, 0.4348], ["O", 0.2129, 0.1756, 0.8108], ["Zr", 0.1039, 0.64, 0.4831], ["Zr", 0.1604, 0.6751, 0.9208], ["O", 0.8196, 0.8526, 0.828], ["O", 0.6621, 0.3742, 0.5052], ["O", 0.511, 0.7736, 0.9515], ["O", 0.7881, 0.7805, 0.6385], ["O", 0.336, 0.3207, 0.7473], ["O", 0.1357, 0.992, 0.5112], ["Ge", 0.0911, 0.1704, 0.8455], ["O", 0.6263, 0.5673, 0.6345], ["O", 0.3761, 0.5573, 0.7008], ["O", 0.8448, 0.8747, 0.7404], ["O", 0.6797, 0.1701, 0.5856], ["O", 0.6668, 0.1347, 0.5097], ["O", 0.2356, 0.0405, 0.7026], ["O", 0.123, 0.1151, 0.4175], ["O", 0.8622, 0.3597, 0.4203], ["O", 0.1351, 0.0632, 0.8823], ["O", 0.1644, 0.4567, 0.0026], ["Ge", 0.7555, 0.8924, 0.7822], ["O", 0.2208, 0.6341, 0.8509], ["O", 0.8326, 0.4194, 0.9646], ["O", 0.5955, 0.9151, 0.523], ["O", 0.4378, 0.0796, 0.4607], ["O", 0.6061, 0.3783, 0.7376], ["O", 0.7469, 0.8046, 0.4511], ["O", 0.4867, 0.9681, 0.834], ["O", 0.4077, 0.3989, 0.646], ["Ge", 0.2292, 0.7356, 0.8072], ["O", 0.1791, 0.8801, 0.822], ["Zr", 0.602, 0.1557, 0.6406], ["Zr", 0.4231, 0.5497, 0.8459], ["Ge", 0.8936, 0.1059, 0.6764], ["O", 0.2056, 0.2497, 0.5468], ["O", 0.3856, 0.3806, 0.9851], ["O", 0.2591, 0.2544, 0.4561], ["Ge", 0.5134, 0.8141, 0.8213], ["O", 0.3281, 0.4916, 0.5842], ["O", 0.2205, 0.6191, 0.6462], ["O", 0.9469, 0.2803, 0.5316], ["O", 0.3563, 0.8816, 0.4247], ["O", 0.0929, 0.4004, 0.5999], ["O", 0.3901, 0.7256, 0.8011], ["O", 0.0637, 0.3172, 0.8674], ["O", 0.0387, 0.5346, 0.8994], ["Zr", 0.1873, 0.5982, 0.7058], ["O", 0.303, 0.9552, 0.6245], ["Zr", 0.7166, 0.9575, 0.4841], ["O", 0.1547, 0.088, 0.9873], ["O", 0.1197, 0.4392, 0.6975], ["O", 0.949, 0.1207, 0.828]]}, "definitions": "The barrier for holes is the channel's valence edge less the insulator's, and that for electrons is the insulator's conduction edge less the channel's. By our own rule, the glass's valence edge passes over one filled level for every 20 anions, which in oxides usually puts it 0.2 to 0.7 eV under the highest, and with nitrogen can put it further. Its conduction edge passes over up to as many empty levels that are spread over fewer than ten atoms.", "run_times": ["r²SCAN and HSE06 on the channel's crystal in our DFT code (8 atoms): 26 s on 16 vCPUs (Intel Xeon).", "melt, quench and vibrations of the glass with PET-MAD, 6 runs (105 atoms): 1,960 to 2,184 s each on 4 vCPUs (AMD EPYC).", "r²SCAN relaxation of the glass in our DFT code, 6 runs (105 atoms): 187 to 581 s each on 16 vCPUs (AMD EPYC, Intel Xeon).", "levels of the glass in our DFT code, once with HSE06 and twice with dielectric-dependent PBE0, 6 runs (105 atoms): 316 to 490 s each on 16 vCPUs (AMD EPYC).", "melt and quench of the insulator on the channel with PET-MAD, 10 runs (224 atoms): 482 to 1,218 s each on 16 vCPUs (AMD EPYC, Intel Xeon).", "r²SCAN relaxation of the stack in our DFT code, 10 runs (224 atoms): 126 to 474 s each on 16 vCPUs (AMD EPYC, Intel Xeon)."]}